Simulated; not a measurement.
{"formula": "LaOs4P12", "space_group": "Im-3", "property": "optical response and colour of a metal", "method": {"name": "r²SCAN", "program": "dft", "known_error": "In our tests on 21 metals, its reflectance near 633 nm missed the measured one by 4 percentage points in the median, but by 19 to 28 in copper, TiN and AuAl₂, and in an earlier test by 38 in VN."}, "notes": ["The spectrum is that of independent particles, without local fields or spin–orbit coupling. The free electrons' damping isn't calculated, but taken as 0.1 eV. The transitions between bands are smeared by 0.1 eV, and their lifetimes, which would smooth peaks and dips, are left out.", "A reflectance is a flat surface's at normal incidence, and the colour is that of its mirror reflection in daylight. They and ε are means over polarisations. The film is free-standing and has that mean ε, and the sunlight is AM1.5G. The sphere is far smaller than the wavelength, and a value for a range is a mean over photon energy.", "r²SCAN misplaces the f levels of La, so the transitions from or to them are unreliable.", "The lowest plasmon is taken as the first energy at which ε₁ rises through zero with an ε₂ under 2, or under 5 if that zero is sharp. The strongest peak of energy loss can lie far higher. Over 8 eV ε₁ often grazes zero, so the plasmon can be many eV wide, and another zero could have counted. Its energy hasn't been tested against measurement."], "structure": {"cell": {"a": 8.111}, "sites": [["La", "2a", 0, 0, 0], ["Os", "8c", 0.25, 0.25, 0.25], ["P", "24g", 0, 0.1437, 0.3574]], "relaxed_in": "r²SCAN", "starting_structure": "a calculated one from the Materials Project"}, "values": {"unscreened_plasma_energy_of_free_electrons_eV": 1.69, "lowest_plasmon_eV": 18.36, "interband_onset_eV": null, "reflectance_percent": {"450 nm": 45, "550 nm": 43, "633 nm": 43, "650 nm": 42}, "permittivity_at_633_nm": {"ε1": 22, "ε2": 5.5}, "interband_ε2": {"0.5 eV": 20, "0.75 eV": 7.5, "1 eV": 5.3, "1.25 eV": 4.2, "1.5 eV": 2.7, "2 eV": 6.6, "3 eV": 14, "5 eV": 21}, "colour_CIELAB": {"L*": 72, "a*": 1, "b*": -1, "C*": 2}, "sunlight_absorbed_by_an_opaque_piece_percent": 61, "daylight_through_a_10_nm_film_percent": 30, "absorption_of_a_small_sphere_in_water_um2_per_um3": {"400 to 700 nm": 5.0, "700 to 1350 nm": 1.7}, "mean_interband_ε2_from_800_to_2500_nm": 6.7}, "ground_state": {"method": "r²SCAN", "program": "dft", "energy_above_hull_meV_per_atom": 0, "magnetic_order": "none"}, "notes_on_the_results": {"notes": ["The mean ε₁ first rises through zero at 0.26 eV, but with an ε₂ of 36 that is too damped to count as a plasmon. The lowest zero that is sharp, or has little loss, is the plasmon at 18.36 eV.", "Up to 8 eV, the mean ε₂ of the transitions between bands has a local peak of 22 at 4.6 eV. It is already over 1 at 0.3 eV, the lowest energy that is looked at, so no onset is given. A clear window, in which it stays under 1 just above the plasmon, is looked for only where the plasmon lies under 5 eV.", "Between 0.5 and 5 eV, a small sphere of it in water absorbs with its most prominent peak at 0.72 eV, where its cross-section for each volume is 4.9 μm² per μm³ and ε is 4.3 + 9.3i. By 5 eV that cross-section has risen further, to 23. The sphere's plasmon needs ε₁ near −3.5 and a small ε₂.", "The remaining notes are on the crystal's structure and ground state.", "The ground state's Fermi level lies about 1.2 eV below a gap of about 0.3 eV, with 1 hole between them for every 17 atoms."]}, "run_times": {"this_property": ["r²SCAN single point with independent-particle optics (17 atoms, 6×6×6 k-mesh, 113 empty bands): 12 min on 4 vCPUs (AMD EPYC)."]}}